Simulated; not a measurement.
{"property": "the formation energy of a kink in a step, from a kinked vicinal face", "crystal": "fcc Ir", "terrace": "(111)", "step": "the A step (close-packed, with a square microfacet)", "kinked_faces": "(15 13 23)", "series": ["Kinks in the A step (close-packed, with a square microfacet) on Ir(111), by the kinks' spacing", "Kinks every 4.5 periods in the A step (close-packed, with a square microfacet) between the (111) terraces of fcc crystals, by the crystal"], "method": "Plane-wave PAW DFT in VASP 6.6.1, in r²SCAN+rVV10, PBEsol, RPBE and LDA, with the dataset Ir (made for PBE), a cutoff of 400 eV and 0.3 eV of first-order Methfessel–Paxton smearing, from which the energies are extrapolated to none. In rVV10, b is 11.95. PBEsol relaxed the atoms, keeping their symmetry, until no force passed 0.004 eV/Å, with rough real-space projectors and at least 8 k-points in the whole zone. Each method's energy is a single point on that structure, stretched to the method's own bulk lattice, on at least 37 k-points in PBEsol and as dense a mesh in the others. Each slab's energy includes a small correction for the truncation of its Ewald sum. The runs have no spin. There is no spin–orbit, zero-point or thermal term. No reconstruction was tried, though some real faces and edges have one.", "definitions": "At a kink a step moves sideways by one row of atoms. Its energy is that of a vicinal face with regularly kinked steps, less that of its terraces, from flat slabs, and less that of the same length of straight step, from a vicinal face with nearly the same terraces' width and thickness. It includes the kinks' interaction at this spacing. The distance between thermal kinks is an estimate for independent single kinks with no vibrational entropy: a × (1 + exp(ε/kT)/2), where a is the spacing of the edge's atoms and ε is the kink's energy. Each slab was cut from the bulk crystal with a centre of inversion, so that its two faces are alike, and no atom is held. Lengths are in Å, and atoms are listed from the outermost in. Neighbours are those within 3.25 Å as cut. An atom's move and the mean change in its distances to them are from the slab as cut. Its d centre is the mean energy of its filled d states, relative to the Fermi level.", "kink_energy_meV": {"r²SCAN+rVV10": 267, "PBEsol": 288, "RPBE": 228, "LDA": 299}, "changes_in_PBEsol's_kink_energy_in_numerical_checks": {"slabs about 9.5 Å thick in place of 12.5": "+49 meV (17%)", "a k-mesh about 1.25 times as coarse each way": "-4 meV (1%)"}, "trial_with_spin": "In r²SCAN+rVV10, on the relaxation's k-mesh and begun with 1 μB on each transition-metal atom, the thinner kinked slab kept no moment over 0.05 μB.", "mean_distance_between_thermal_kinks_nm": {"25 °C": {"r²SCAN+rVV10": 4400.0, "PBEsol": 10000.0, "RPBE": 960.0, "LDA": 16000.0}, "200 °C": {"r²SCAN+rVV10": 95.0, "PBEsol": 160.0, "RPBE": 36.0, "LDA": 210.0}, "400 °C": {"r²SCAN+rVV10": 14.0, "PBEsol": 20.0, "RPBE": 7.1, "LDA": 24.0}}, "straight_step's_energy_at_this_thickness_meV_per_period": {"r²SCAN+rVV10": 722, "PBEsol": 722, "RPBE": 591, "LDA": 743}, "in_PBEsol": {"kinked_slabs": [{"kinks'_spacing_ang": 12.2, "terraces'_mean_width_ang": 8.9, "missing_neighbours_per_kink_beyond_the_straight_step's": 1.0, "fall_in_the_kink's_energy_by_relaxation_meV": 85, "face": "(15 13 23)", "atoms": {"Ir": 96}, "thickness_in_the_terrace's_layers": 5.6, "cell_ang": [[12.428, 0.0, 0.0], [0.296, 8.99, 0.0], [0.0, 0.0, 24.0]], "upper_face's_atoms_that_lack_neighbours": ["Ir at 9.68 5.47 17.83; 6 neighbours; moved by +0.06 -0.15 -0.17; bonds -3.4%; d centre -2.78 eV", "Ir at 12.27 4.98 17.72; 7 neighbours; moved by -0.01 -0.13 -0.15; bonds -2.6%; d centre -2.90 eV", "Ir at 2.48 4.50 17.60; 7 neighbours; moved by -0.04 -0.12 -0.15; bonds -2.3%; d centre -2.88 eV", "Ir at 5.15 4.03 17.47; 7 neighbours; moved by -0.02 -0.10 -0.14; bonds -2.1%; d centre -2.85 eV", "Ir at 7.85 3.60 17.38; 8 neighbours; moved by +0.00 -0.03 -0.11; bonds -1.4%; d centre -3.04 eV", "Ir at 10.51 3.08 17.27; 9 neighbours; moved by +0.01 -0.05 -0.10; bonds -1.5%; d centre -3.28 eV", "Ir at 0.74 2.60 17.14; 9 neighbours; moved by +0.00 -0.04 -0.10; bonds -1.3%; d centre -3.28 eV", "Ir at 3.40 2.12 17.03; 9 neighbours; moved by +0.00 -0.01 -0.08; bonds -1.2%; d centre -3.27 eV", "Ir at 6.07 1.65 16.92; 9 neighbours; moved by +0.01 +0.01 -0.07; bonds -1.0%; d centre -3.19 eV", "Ir at 8.73 1.14 16.79; 9 neighbours; moved by +0.00 +0.00 -0.07; bonds -0.9%; d centre -3.23 eV", "Ir at 11.39 0.64 16.67; 9 neighbours; moved by +0.00 -0.01 -0.07; bonds -0.9%; d centre -3.21 eV", "Ir at 1.63 0.15 16.54; 9 neighbours; moved by +0.00 +0.00 -0.06; bonds -1.0%; d centre -3.21 eV", "Ir at 4.56 8.64 16.43; 9 neighbours; moved by -0.02 +0.00 -0.06; bonds -0.9%; d centre -3.21 eV", "Ir at 7.21 8.18 16.32; 9 neighbours; moved by -0.04 +0.03 -0.03; bonds -0.9%; d centre -3.21 eV", "Ir at 9.88 7.66 16.30; 10 neighbours; moved by -0.03 +0.00 +0.07; bonds +0.3%; d centre -3.23 eV", "Ir at 12.57 7.15 16.16; 10 neighbours; moved by -0.01 +0.00 +0.06; bonds +0.3%; d centre -3.22 eV", "Ir at 2.82 6.67 16.04; 10 neighbours; moved by +0.00 +0.01 +0.06; bonds +0.0%; d centre -3.28 eV", "Ir at 5.47 6.17 15.90; 10 neighbours; moved by +0.00 +0.01 +0.05; bonds -0.2%; d centre -3.33 eV", "Ir at 8.10 5.70 15.79; 11 neighbours; moved by -0.04 +0.03 +0.06; bonds -0.2%; d centre -3.60 eV"]}], "straight_slab": {"terraces'_width_ang": 8.6, "face": "(335)", "atoms": {"Ir": 21}, "thickness_in_the_terrace's_layers": 5.7, "cell_ang": [[2.712, 0.0, 0.0], [1.356, 8.892, 0.0], [0.0, 0.0, 23.7]], "upper_face's_atoms_that_lack_neighbours": ["Ir at 2.71 4.84 17.56; 7 neighbours; moved by +0.00 -0.13 -0.14; bonds -2.3%; d centre -2.87 eV", "Ir at 1.36 2.66 17.02; 9 neighbours; moved by +0.00 -0.03 -0.09; bonds -1.2%; d centre -3.27 eV", "Ir at 2.71 0.41 16.47; 9 neighbours; moved by +0.00 +0.00 -0.06; bonds -0.9%; d centre -3.21 eV", "Ir at 2.71 7.03 16.01; 10 neighbours; moved by +0.00 +0.00 +0.07; bonds +0.1%; d centre -3.26 eV"]}}, "bulk_lattices_ang": {"r²SCAN+rVV10": {"a": 3.848}, "PBEsol": {"a": 3.835}, "RPBE": {"a": 3.888}, "LDA": {"a": 3.826}}, "doubts": ["Some of these results are doubtful; see the notes after them."], "notes_on_the_results": {"doubts": ["A numerical check moves PBEsol's 288 meV by 49 meV, so the values may be off by about as much."]}, "run_times": ["r²SCAN+rVV10 fit of a bulk lattice, in VASP (1 atoms): 113 s on 16 vCPUs (AMD EPYC).", "PBEsol fit of a bulk lattice, in VASP (1 atoms): 34 s on 16 vCPUs (AMD EPYC).", "RPBE fit of a bulk lattice, in VASP (1 atoms): 33 s on 16 vCPUs (AMD EPYC).", "LDA fit of a bulk lattice, in VASP (1 atoms): 56 s on 16 vCPUs (AMD EPYC).", "PBEsol relaxation of a slab, in VASP, 11 runs (4 to 21 atoms): 45 to 435 s each on 16 vCPUs (AMD EPYC, Intel Xeon).", "r²SCAN+rVV10 single point of a slab, in VASP, 10 runs (4 to 21 atoms): 92 to 1,298 s each on 16 vCPUs (AMD EPYC, Intel Xeon).", "PBEsol relaxation of a slab, in VASP, 2 runs (73 to 96 atoms): 1,017 to 3,325 s each on 32 vCPUs (AMD EPYC).", "r²SCAN+rVV10 single point of a slab, in VASP, 2 runs (73 to 96 atoms): 2,352 to 10,186 s each on 32 vCPUs (AMD EPYC, Intel Xeon).", "PBEsol single point of a slab, in VASP, 12 runs (4 to 21 atoms): 43 to 427 s each on 16 vCPUs (AMD EPYC).", "PBEsol single point of a slab, in VASP, 3 runs (73 to 96 atoms): 4,177 to 10,913 s each on 32 vCPUs (AMD EPYC).", "RPBE single point of a slab, in VASP, 10 runs (4 to 21 atoms): 36 to 420 s each on 16 vCPUs (AMD EPYC, Intel Xeon).", "RPBE single point of a slab, in VASP (96 atoms): 7,640 s on 32 vCPUs (AMD EPYC).", "LDA single point of a slab, in VASP, 10 runs (4 to 21 atoms): 27 to 530 s each on 16 vCPUs (AMD EPYC, Intel Xeon).", "LDA single point of a slab, in VASP (96 atoms): 7,200 s on 32 vCPUs (AMD EPYC)."]}